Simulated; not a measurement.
{"subject": "A step of wet etching: the Si–Cl bond of Si(OH)₃–Cl, attacked in water by HF, with 3 further water molecules", "context": "The molecule can be a dissolved product of etching. The etchant is met in dilute HF. Clusters and etchants are crossed systematically, so this needn't be a workable etch, and one step's rate isn't a film's etch rate.", "cluster_smiles": "O[Si:1](O)(O)[Cl:2]", "etchant_smiles": "[FH:3]", "numbered_atoms": "1 is the centre, 2 leaves it, and 3 or an atom like it attacks. Protons on N, O, S and halogens are free to move, so the names are of the starting forms.", "total_charge": 0, "method": {"search": "A learned potential (OrbMol-v2), with a correction for the solvent that we fitted to DFT, searched at random for the complexes, intermediates and saddles, with protons passing directly or by way of the other molecules. It kept only paths on which the named etchant breaks the named bond, though a water may bind the centre too, and which leave the cluster's other bonds whole. So an attack by another of the molecules, on another bond or on a capping group may be faster. Most of that search ran on a quicker network that we taught to copy the potential, which then refined the lowest. All structures are closed shells, so no path by way of radicals, or of the solid's own electrons and holes, was searched.", "structures_and_vibrations": "B3LYP-D4 in PySCF, in a C-PCM continuum of water with SMD's radii (but at least 2 Å for metals), then converged the lowest candidates, followed each saddle downhill to both its ends by relaxations in short steps, and gave the vibrations, by differences of its forces. Its basis is def2-SVP on H to F, and def2-TZVP on heavier atoms without the main groups' f functions, with diffuse functions on N, chalcogens and halogens. Every structure, vibration and energy here is from DFT or beyond. ", "energies": "Final energies are single points by PySCF, in the def2-TZVPD basis with density fitting, in SMD's continuum of water at 25 °C, with SMD18's radii for Br and I and at least 2 Å for each metal. Elements past Kr have def2's scalar-relativistic core potentials, and there is no other relativity, no spin–orbit coupling and no counterpoise correction. The second continuum is C-PCM, with 1.2 times the van der Waals radii (1.32 Å for H, and at least 2.4 Å for metals) and no surface tensions. The values in a vacuum are on the same structures. There most ions with two or more negative charges don't bind their last electrons, which only the basis holds in. CCSD(T) is a composite estimate of its basis limit in a vacuum, with ωB97M-V's solvation energy added: Hartree–Fock in quadruple zeta, MP2's correlation extrapolated from triple and quadruple zeta (both by PySCF), and Psi4's DLPNO-CCSD(T) less its local MP2 in triple zeta, with its normal cut-offs, but for a tight one on pairs and looser ones on triples. The bases are jun-cc-pV(n+d)Z for H, B to F and Al to Cl, cc-pwCVnZ for the d block, and aug-cc-pwCVnZ less its highest diffuse shell for the heavier p block, with core potentials from Cu on. The d block's outer cores and the heavier p block's d shells are correlated, and other cores are frozen. On 14 small reactions of ours, the local approximation was 0.014 eV (0.6% of their mean size) from canonical CCSD(T) on average, and at most 0.04 eV (3%), and bound every complex a little too weakly.", "charges_and_bond_orders": "Charges, Wiberg's bond orders (both in intrinsic atomic orbitals) and frontier levels are ωB97M-V's in SMD. Atoms are numbered by their lines in that point's own structure, and angles are in degrees.", "free_energies": "A free energy adds to each method's energy the zero-point and thermal terms of a rigid rotor and harmonic oscillator, with Grimme's free-rotor entropy for soft modes, at 1 mol/L. Each state is the lowest arrangement that was found for it, with no symmetry number or entropy of conformers, so values are for one bond. Changes of conformer and of hydrogen bonds, the moves of protons away from an intermediate's centre or within the reactants' and products' complexes, and a metal's uptake of water are all taken to be fast.", "barriers_and_rates": "The barrier is the largest rise in free energy along the path, from the separate reactants, their complex, or any intermediate that is reached before that rise's top. B3LYP-D4, with estimated thermal terms, judges which minima off the path are so reached. But where such a minimum seemed deep enough to raise the barrier, and its way in lay within about 30 kJ/mol of that top, ωB97M-V at 25 °C settles it for all methods. Every method's barrier is along the path that is lowest by ωB97M-V, which needn't be its own lowest. Rates are Eyring's, with no tunnelling or recrossing. The continuum is that of pure water at 25 °C at every temperature, which is a rough stand-in for a hot or concentrated bath, and its own entropy is counted in the energy. Bringing molecules together costs a gas's entropy here, so a barrier from the separate reactants probably grows too fast with temperature, by roughly 15 kJ/mol in 100 K, and these rates give no reliable activation energy."}, "known_errors": "These calculations missed their check against measurements, in every method. On 31 measured rates of molecules in water, ωB97M-V's barriers are 13 kJ/mol (17%) off on average, which is over a hundredfold in rate. It orders 49 of 53 clearly different pairs of molecules' rates rightly, but its differences are about as far off as the measured ones are large. Against 19 etch rates of Si, Ge and their compounds, each taken as one site's barrier, it's 27 kJ/mol (30%) off, and orders only 16 of 21 clear pairs rightly, so it doesn't predict selectivities. Its 22 activation energies are 30 kJ/mol (51%) too low on average. No molecule tested an oxidation, fluoride's attack on Si, or any bond of Si or Ge but Si–O, and nothing tested HfO₂, ZrO₂, a low-k film or any III–V compound but AlN. In our own tests, three new searches in place of the one, with an earlier and less thorough way of following them up, moved 102 barriers by 4 kJ/mol (6%) on average, 13 of them by over 10, and by at most 26. Converging and vibrating the structures again in a triple-zeta basis on every atom moved 21 smaller cases' barriers by 1.2 kJ/mol (1.4%) on average, and by at most 4. The forces leave out the grid's response. Adding it, on a finer grid, moved 34 structures' free energies by 0.3 kJ/mol on average (0.4% of a typical barrier), and by at most 3.", "separate_reactants": {"about": "The zero of every level is the cluster alone at 1 mol/L, and the etchant together with its waters at 1 mol/L, each in the continuum.", "cluster": {"centre": "Si2", "centre's_charge": 1.81, "centre's_neighbours": [{"atoms": "Si2–Cl5", "group": "Cl, which leaves", "length_ang": 2.074, "bond_order": 0.83, "charge": -0.39, "hydrogen_bonds_accepted": 0}, {"atoms": "Si2–O1", "group": "OH", "length_ang": 1.623, "bond_order": 0.76, "charge": -0.91, "hydrogen_bonds_accepted": 0, "angle_from_the_leaving_atom": 110}, {"atoms": "Si2–O3", "group": "OH", "length_ang": 1.623, "bond_order": 0.76, "charge": -0.91, "hydrogen_bonds_accepted": 0, "angle_from_the_leaving_atom": 110}, {"atoms": "Si2–O4", "group": "OH", "length_ang": 1.623, "bond_order": 0.76, "charge": -0.91, "hydrogen_bonds_accepted": 0, "angle_from_the_leaving_atom": 110}], "highest_filled_eV": -11.477, "lowest_empty_eV": 0.549}, "etchant_with_its_waters": {"molecules": "HF + 3 H₂O", "highest_filled_eV": -11.694}}, "mechanism": "direct: no adduct of the new group was found to lie on the path", "lowest_path_found": [{"point": "the reactants' complex", "molecules": "SiH₃O₃Cl + HF + 3 H₂O", "free_energy_at_25_C_kJ_per_mol": {"ωB97M-V": 18.5, "PBE0-D3(BJ)": 12.7, "r²SCAN-D4": 11.1, "LC-ωPBE-D3(BJ)": 17.5, "CCSD(T)": 22.5, "ωB97M-V in C-PCM": 20.4}, "energy_without_thermal_terms_by_ωB97M-V_kJ_per_mol": -35.1, "centre": "Si2", "centre's_charge": 1.78, "centre's_neighbours": [{"atoms": "Si2–Cl5", "group": "Cl, which leaves", "length_ang": 2.07, "bond_order": 0.84, "charge": -0.38, "hydrogen_bonds_accepted": 0}, {"atoms": "Si2–O1", "group": "OH", "length_ang": 1.643, "bond_order": 0.71, "charge": -0.89, "hydrogen_bonds_accepted": 1, "angle_from_the_leaving_atom": 109}, {"atoms": "Si2–O3", "group": "OH", "length_ang": 1.615, "bond_order": 0.79, "charge": -0.93, "hydrogen_bonds_accepted": 0, "angle_from_the_leaving_atom": 108}, {"atoms": "Si2–O4", "group": "OH", "length_ang": 1.618, "bond_order": 0.8, "charge": -0.93, "hydrogen_bonds_accepted": 0, "angle_from_the_leaving_atom": 106}]}, {"point": "saddle 1", "what": "Between the two ends of its descents, Si2–F6 forms, Si2–Cl5 breaks, H15 moves from O9 to O7 and H18 moves from F6 to O9.", "unstable_mode_per_cm": "270i", "that_mode_mostly_changes": ["F6–H18", "Si2–F6", "O9–H18"], "free_energy_at_25_C_kJ_per_mol": {"ωB97M-V": 46.1, "PBE0-D3(BJ)": 49.0, "r²SCAN-D4": 41.0, "LC-ωPBE-D3(BJ)": 49.9, "CCSD(T)": 54.1, "ωB97M-V in C-PCM": 50.7}, "energy_without_thermal_terms_by_ωB97M-V_kJ_per_mol": -3.6, "centre": "Si2", "centre's_charge": 1.78, "centre's_neighbours": [{"atoms": "Si2–Cl5", "group": "Cl, which leaves", "length_ang": 2.151, "bond_order": 0.72, "charge": -0.46, "hydrogen_bonds_accepted": 0}, {"atoms": "Si2–O1", "group": "OH", "length_ang": 1.639, "bond_order": 0.76, "charge": -0.91, "hydrogen_bonds_accepted": 0, "angle_from_the_leaving_atom": 97}, {"atoms": "Si2–O3", "group": "OH", "length_ang": 1.642, "bond_order": 0.74, "charge": -0.91, "hydrogen_bonds_accepted": 0, "angle_from_the_leaving_atom": 100}, {"atoms": "Si2–O4", "group": "OH", "length_ang": 1.635, "bond_order": 0.74, "charge": -0.9, "hydrogen_bonds_accepted": 1, "angle_from_the_leaving_atom": 101}, {"atoms": "Si2–F6", "group": "F", "length_ang": 2.237, "bond_order": 0.19, "charge": -0.59, "hydrogen_bonds_accepted": 1, "angle_from_the_leaving_atom": 176}], "other_changing_bonds": [{"atoms": "F6–H18", "length_ang": 1.167, "bond_order": 0.38}, {"atoms": "O9–H18", "length_ang": 1.181, "bond_order": 0.44}]}, {"point": "the products' complex", "molecules": "SiH₃O₃F + Cl⁻ + H₃O⁺ + 2 H₂O", "free_energy_at_25_C_kJ_per_mol": {"ωB97M-V": -30.9, "PBE0-D3(BJ)": -35.1, "r²SCAN-D4": -40.2, "LC-ωPBE-D3(BJ)": -25.1, "CCSD(T)": -29.9, "ωB97M-V in C-PCM": -28.7}, "energy_without_thermal_terms_by_ωB97M-V_kJ_per_mol": -94.7, "centre": "Si2", "centre's_charge": 2.01, "centre's_neighbours": [{"atoms": "Si2–Cl5", "group": "Cl, which leaves", "length_ang": 4.063, "bond_order": 0, "charge": -0.75, "hydrogen_bonds_accepted": 2}, {"atoms": "Si2–O1", "group": "OH", "length_ang": 1.64, "bond_order": 0.72, "charge": -0.89, "hydrogen_bonds_accepted": 1}, {"atoms": "Si2–O3", "group": "OH", "length_ang": 1.615, "bond_order": 0.8, "charge": -0.93, "hydrogen_bonds_accepted": 0}, {"atoms": "Si2–O4", "group": "OH", "length_ang": 1.613, "bond_order": 0.79, "charge": -0.93, "hydrogen_bonds_accepted": 0}, {"atoms": "Si2–F6", "group": "F", "length_ang": 1.608, "bond_order": 0.62, "charge": -0.59, "hydrogen_bonds_accepted": 0}]}], "barrier": {"at_25_C_kJ_per_mol": {"ωB97M-V": 46.1, "PBE0-D3(BJ)": 49.0, "r²SCAN-D4": 41.0, "LC-ωPBE-D3(BJ)": 49.9, "CCSD(T)": 54.1, "ωB97M-V in C-PCM": 50.7}, "range_over_the_methods_kJ_per_mol": 13.1, "that_range_as_percent_of_ωB97M-V's_barrier": 28, "by_ωB97M-V_it_runs": "from the separate reactants to saddle 1", "its_parts_by_ωB97M-V_kJ_per_mol": {"energy_in_a_vacuum": 4.0, "the_continuum": -7.6, "zero_point_energy": 2.2, "thermal_enthalpy": 0.7, "minus_T_times_entropy": 46.9}, "the_same_rise_by_the_structures'_B3LYP-D4_kJ_per_mol": 50.4}, "rates": [{"celsius": 25, "barrier_by_ωB97M-V_kJ_per_mol": 46.1, "log10_of_the_rate_per_second_with_1_mol_per_L_of_etchant": {"ωB97M-V": 4.7, "PBE0-D3(BJ)": 4.2, "r²SCAN-D4": 5.6, "LC-ωPBE-D3(BJ)": 4.1, "CCSD(T)": 3.3, "ωB97M-V in C-PCM": 3.9}, "log10_of_the_dilute_rate_constant_from_the_separate_reactants_by_ωB97M-V_L_per_mol_s": 4.7}, {"celsius": 80, "barrier_by_ωB97M-V_kJ_per_mol": 55.7, "log10_of_the_rate_per_second_with_1_mol_per_L_of_etchant": {"ωB97M-V": 4.6, "PBE0-D3(BJ)": 4.2, "r²SCAN-D4": 5.4, "LC-ωPBE-D3(BJ)": 4.1, "CCSD(T)": 3.5, "ωB97M-V in C-PCM": 4.0}}], "another_path": {"mechanism": "associative: the centre takes a new group, and the bond breaks afterwards", "points": ["the reactants' complex", {"point": "saddle 2", "what": "Between the two ends of its descents, Si2–F6 forms and H14 moves from F6 to O7.", "unstable_mode_per_cm": "223i", "that_mode_mostly_changes": ["Si2–F6", "F6–H14"], "free_energy_at_25_C_kJ_per_mol": {"ωB97M-V": 47.1, "PBE0-D3(BJ)": 50.1, "r²SCAN-D4": 42.7, "LC-ωPBE-D3(BJ)": 52.2, "CCSD(T)": 54.6, "ωB97M-V in C-PCM": 52.7}, "energy_without_thermal_terms_by_ωB97M-V_kJ_per_mol": -10.6, "centre": "Si2", "centre's_charge": 1.78, "centre's_neighbours": [{"atoms": "Si2–Cl5", "group": "Cl, which leaves", "length_ang": 2.133, "bond_order": 0.75, "charge": -0.45, "hydrogen_bonds_accepted": 0}, {"atoms": "Si2–O1", "group": "OH", "length_ang": 1.624, "bond_order": 0.78, "charge": -0.91, "hydrogen_bonds_accepted": 0, "angle_from_the_leaving_atom": 99}, {"atoms": "Si2–O3", "group": "OH", "length_ang": 1.654, "bond_order": 0.7, "charge": -0.88, "hydrogen_bonds_accepted": 1, "angle_from_the_leaving_atom": 101}, {"atoms": "Si2–O4", "group": "OH", "length_ang": 1.64, "bond_order": 0.75, "charge": -0.91, "hydrogen_bonds_accepted": 0, "angle_from_the_leaving_atom": 97}, {"atoms": "Si2–F6", "group": "F", "length_ang": 2.311, "bond_order": 0.17, "charge": -0.63, "hydrogen_bonds_accepted": 1, "angle_from_the_leaving_atom": 175}], "other_changing_bonds": [{"atoms": "F6–H14", "length_ang": 1.24, "bond_order": 0.32}, {"atoms": "O7–H14", "length_ang": 1.122, "bond_order": 0.51}]}, {"point": "intermediate 1", "what": "an adduct", "molecules": "SiH₃O₃ClF⁻ + H₃O⁺ + 2 H₂O", "free_energy_at_25_C_kJ_per_mol": {"ωB97M-V": 8.3, "PBE0-D3(BJ)": 10.8, "r²SCAN-D4": 3.3, "LC-ωPBE-D3(BJ)": 16.4, "CCSD(T)": 12.9, "ωB97M-V in C-PCM": 13.8}, "energy_without_thermal_terms_by_ωB97M-V_kJ_per_mol": -60.4, "centre": "Si2", "centre's_charge": 1.84, "centre's_neighbours": [{"atoms": "Si2–Cl5", "group": "Cl, which leaves", "length_ang": 2.414, "bond_order": 0.47, "charge": -0.62, "hydrogen_bonds_accepted": 0}, {"atoms": "Si2–O1", "group": "OH", "length_ang": 1.666, "bond_order": 0.7, "charge": -0.88, "hydrogen_bonds_accepted": 1, "angle_from_the_leaving_atom": 88}, {"atoms": "Si2–O3", "group": "OH", "length_ang": 1.677, "bond_order": 0.67, "charge": -0.86, "hydrogen_bonds_accepted": 1, "angle_from_the_leaving_atom": 87}, {"atoms": "Si2–O4", "group": "OH", "length_ang": 1.651, "bond_order": 0.74, "charge": -0.91, "hydrogen_bonds_accepted": 0, "angle_from_the_leaving_atom": 87}, {"atoms": "Si2–F6", "group": "F", "length_ang": 1.688, "bond_order": 0.5, "charge": -0.62, "hydrogen_bonds_accepted": 1, "angle_from_the_leaving_atom": 178}]}, {"point": "saddle 3", "what": "Between the two ends of its descents, Si2–Cl5 breaks.", "unstable_mode_per_cm": "96i", "that_mode_mostly_changes": ["Si2–Cl5"], "free_energy_at_25_C_kJ_per_mol": {"ωB97M-V": 9.7, "PBE0-D3(BJ)": 13.2, "r²SCAN-D4": 6.0, "LC-ωPBE-D3(BJ)": 20.1, "CCSD(T)": 15.0, "ωB97M-V in C-PCM": 13.9}, "energy_without_thermal_terms_by_ωB97M-V_kJ_per_mol": -58.6, "centre": "Si2", "centre's_charge": 1.89, "centre's_neighbours": [{"atoms": "Si2–Cl5", "group": "Cl, which leaves", "length_ang": 2.619, "bond_order": 0.33, "charge": -0.71, "hydrogen_bonds_accepted": 0}, {"atoms": "Si2–O1", "group": "OH", "length_ang": 1.663, "bond_order": 0.69, "charge": -0.87, "hydrogen_bonds_accepted": 1, "angle_from_the_leaving_atom": 83}, {"atoms": "Si2–O3", "group": "OH", "length_ang": 1.639, "bond_order": 0.76, "charge": -0.9, "hydrogen_bonds_accepted": 0, "angle_from_the_leaving_atom": 85}, {"atoms": "Si2–O4", "group": "OH", "length_ang": 1.653, "bond_order": 0.72, "charge": -0.89, "hydrogen_bonds_accepted": 1, "angle_from_the_leaving_atom": 84}, {"atoms": "Si2–F6", "group": "F", "length_ang": 1.658, "bond_order": 0.54, "charge": -0.61, "hydrogen_bonds_accepted": 1, "angle_from_the_leaving_atom": 177}]}, "the products' complex"], "barrier_at_25_C_kJ_per_mol": {"ωB97M-V": 47.1, "PBE0-D3(BJ)": 50.1, "r²SCAN-D4": 42.7, "LC-ωPBE-D3(BJ)": 52.2, "CCSD(T)": 54.6, "ωB97M-V in C-PCM": 52.7}}, "net_reaction": {"about": "That bond's reaction with the neutral reagent, between separate molecules in the continuum with no explicit water, each at 1 mol/L but for water, which is pure. Against eight measured equilibria, ωB97M-V's net reactions are 28 kJ/mol (109%) too favourable for the four in which HF replaces a borate's OH, and 6 (47%) off on average for the rest. Against the NBS tables (Wagman et al., J. Phys. Chem. Ref. Data 11, Suppl. 2, 1982), ωB97M-V in SMD hydrates a lone HF 14 kJ/mol (43%) too weakly, and a water 4 kJ/mol (16%) too strongly, which by itself makes the side with HF too high.", "smiles": "F + O[Si](O)(O)Cl >> Cl + O[Si](O)(O)F", "free_energy_at_25_C_kJ_per_mol": {"ωB97M-V": -43.9, "PBE0-D3(BJ)": -37.5, "r²SCAN-D4": -45.6, "LC-ωPBE-D3(BJ)": -41.1, "CCSD(T)": -45.4, "ωB97M-V in C-PCM": -47.0}, "energy_without_thermal_terms_by_ωB97M-V_kJ_per_mol": -37.9}, "other_saddles_or_held_points": {"about": "These are the structures' own B3LYP-D4 energies, with no thermal terms, above the reactants' complex. None is on the paths above.", "list": [{"between": ["the products' complex", "an adduct"], "is_a_saddle": true, "energy_kJ_per_mol": 8.7, "changing_bonds_ang": ["Si–Cl 2.67", "O–H 1.07", "O–H 1.41"]}, {"between": ["the reactants' complex", "an adduct"], "is_a_saddle": true, "energy_kJ_per_mol": 59.8, "changing_bonds_ang": ["Si–F 2.16", "F–H 1.25", "O–H 1.03", "O–H 1.11", "O–H 1.53"]}]}, "starts_in_the_search": 9264, "series": ["Si–Cl, with OH or Cl on the centre, in which what changes is the number of Cl groups on the centre", "Si–Cl, with OH or OSiH₃ on the centre, in which what changes is the number of OSiH₃ groups on the centre", "Si(OH)₃–Cl with each etchant"], "structures_ang": {"the separate cluster": ["O -0.016 1.149 -1.121", "Si 0.020 0.012 0.037", "O 0.759 -1.314 -0.537", "O -1.501 -0.362 0.462", "Cl 1.051 0.726 1.688", "H 0.806 1.547 -1.448", "H 0.957 -2.062 0.048", "H -2.076 0.305 0.869"], "the reactants' complex": ["O 0.186 0.729 2.140", "Si 0.080 1.750 0.858", "O 1.289 1.354 -0.138", "O -1.392 1.775 0.187", "Cl 0.428 3.679 1.524", "F -2.527 -0.532 -0.272", "O -0.635 -1.831 -0.798", "O 0.715 -1.944 1.493", "O 0.783 -0.090 -2.358", "H -0.431 0.830 2.883", "H 1.111 0.854 -0.977", "H -1.867 0.917 0.018", "H -0.089 -1.916 0.039", "H -1.648 -1.165 -0.521", "H -0.097 -1.277 -1.418", "H 1.672 -2.056 1.381", "H 0.602 -1.024 1.818", "H 0.250 0.363 -3.032", "H 1.569 -0.415 -2.827"], "saddle 1": ["O 1.973 0.606 1.900", "Si 1.057 -0.313 0.898", "O 1.787 -1.093 -0.349", "O -0.488 0.142 0.613", "Cl 0.767 -1.950 2.263", "F 1.500 1.418 -0.447", "O -1.535 0.070 -1.922", "O -2.502 -0.633 2.179", "O 0.631 1.296 -2.624", "H 2.257 1.449 1.513", "H 1.870 -2.053 -0.252", "H -1.235 0.017 -0.982", "H -2.224 -0.939 3.057", "H -1.621 -0.850 -2.219", "H -0.236 0.779 -2.495", "H -3.103 0.109 2.357", "H -1.203 -0.163 1.239", "H 1.099 1.358 -1.542", "H 1.206 0.750 -3.188"], "the products' complex": ["O 1.226 1.287 -1.301", "Si 0.243 2.002 -0.200", "O -1.317 1.959 -0.615", "O 0.612 1.402 1.251", "Cl -2.408 -0.571 -1.892", "F 0.626 3.562 -0.131", "O -0.712 -0.784 2.179", "O -0.515 -2.013 -0.125", "O 1.774 -1.396 -1.001", "H 1.126 1.502 -2.243", "H -1.697 1.142 -1.042", "H 0.445 -1.788 -0.471", "H 1.707 -0.419 -1.119", "H -1.627 -0.610 2.459", "H 0.126 0.623 1.618", "H -1.177 -1.542 -0.742", "H -0.292 -1.237 2.929", "H -0.612 -1.586 0.787", "H 2.473 -1.533 -0.342"], "saddle 2": ["O 0.484 0.740 1.548", "Si -0.267 1.816 0.591", "O 0.100 1.716 -1.019", "O -1.761 2.363 0.989", "Cl 0.820 3.565 1.146", "F -1.618 0.034 0.009", "O -0.500 -1.890 -0.772", "O 0.599 -2.060 1.631", "O 1.171 -0.544 -2.244", "H 0.342 -0.229 1.499", "H 0.559 2.484 -1.394", "H -2.453 1.708 0.799", "H -0.006 -2.145 0.057", "H -1.076 -0.991 -0.430", "H 0.187 -1.499 -1.406", "H 0.092 -2.545 2.303", "H 1.526 -2.307 1.778", "H 0.833 0.313 -1.891", "H 0.969 -0.531 -3.192"], "intermediate 1": ["O 0.757 -1.829 0.004", "Si -0.037 -1.058 -1.241", "O -1.374 -0.131 -0.836", "O 0.326 -1.366 -2.822", "Cl -1.524 -2.956 -1.356", "F 0.979 0.285 -1.121", "O 0.856 2.704 0.255", "O 0.381 -0.517 2.455", "O -1.002 1.313 1.332", "H 0.435 -2.728 0.174", "H -2.208 -0.627 -0.833", "H 0.966 -0.741 -3.199", "H 1.062 1.997 -0.390", "H -0.309 1.984 0.978", "H 0.572 3.465 -0.275", "H 1.213 -0.192 2.836", "H 0.640 -1.025 1.650", "H -0.457 0.625 1.883", "H -1.276 0.798 0.506"], "saddle 3": ["O 1.305 0.816 -0.224", "Si -0.137 1.312 -0.888", "O -0.121 2.257 -2.227", "O -1.465 1.286 0.096", "Cl 0.405 3.536 0.384", "F -0.460 -0.145 -1.610", "O 0.315 -2.792 -0.880", "O -1.270 -0.768 2.054", "O 1.024 -1.432 1.165", "H 1.750 1.521 0.277", "H -0.296 1.784 -3.057", "H -1.549 2.093 0.632", "H -1.471 -0.036 1.427", "H 1.036 -3.179 -1.401", "H 0.011 -2.019 -1.393", "H -1.269 -0.361 2.935", "H 0.118 -1.217 1.621", "H 0.800 -2.078 0.394", "H 1.273 -0.577 0.695"]}, "run_times": ["search by a learned potential (OrbMol-v2) plus a model of solvation, 2 runs (11 to 19 atoms): 238 to 1,105 s each on 16 vCPUs (AMD EPYC).", "convergence of saddles, with the descents to their ends, by B3LYP-D4 in C-PCM water, in PySCF, 5 runs (19 atoms): 378 to 546 s each on 8 vCPUs (AMD EPYC, Intel Xeon).", "relaxation of the lowest candidates by B3LYP-D4 in C-PCM water, in PySCF, 3 runs (19 atoms): 228 to 285 s each on 8 vCPUs (AMD EPYC, Intel Xeon).", "vibrations by B3LYP-D4 in C-PCM water, in PySCF, 6 runs (19 atoms): 246 to 381 s each on 16 vCPUs (AMD EPYC).", "search by a learned potential (OrbMol-v2) plus a model of solvation, 4 runs (2 to 8 atoms): 9 to 157 s each on 4 vCPUs (AMD EPYC, Intel Xeon).", "relaxation of the lowest candidates by B3LYP-D4 in C-PCM water, in PySCF, 5 runs (2 to 11 atoms): 12 to 117 s each on 4 vCPUs (AMD EPYC).", "vibrations by B3LYP-D4 in C-PCM water, in PySCF, 5 runs (2 to 11 atoms): 7 to 113 s each on 4 vCPUs (AMD EPYC).", "def2-TZVPD single points in PySCF, in four functionals in SMD water, and in ωB97M-V also in C-PCM and a vacuum, 11 runs (2 to 19 atoms): 9 to 513 s each on 4 vCPUs (AMD EPYC, Intel Xeon)."]}